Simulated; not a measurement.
{"formula": "CaNpZr2O8", "space_group": "Cmmm", "property": "band gap", "method": {"name": "HSE06, without phonons or spin–orbit coupling", "program": "our DFT code", "known_error": "We have no test on such magnets, and in our tests on four magnetic dioxides of actinides HSE06 missed the measured gap by 0.3 eV on average."}, "notes": ["Whether the gap is direct is judged in the zone of the magnetic cell, which is twice as large as the crystal's primitive cell and folds its bands.", "Spin–orbit coupling, which is left out, splits a partly filled f shell, and may change this gap markedly.", "The remaining notes are on the crystal's structure and ground state.", "A partly filled 5f shell has several states in r²SCAN, and a calculation can end in one that is up to 0.1 eV per atom above the lowest, with another gap and another ranking of the magnetic orders.", "The ground state's moments on neptunium are the spins alone, without the orbital moments that spin–orbit coupling brings. The real moments on neptunium, and their order, may be quite different, or they may vanish.", "r²SCAN puts the filled 5f levels of neptunium too high and the empty ones too low, so the real gap may be much wider than r²SCAN's, as it was by 1.5 to 2 eV in our tests of three dioxides.", "r²SCAN can choose the wrong magnetic order, or give one to a crystal that really has none."], "structure": {"cell": {"a": 6.983, "b": 7.069, "c": 6.657}, "sites": [["Ca", "2a", 0, 0, 0], ["Np", "2d", 0, 0, 0.5], ["Zr", "4l", 0, 0.5, 0.2417], ["O", "4i", 0, 0.321, 0], ["O", "4j", 0, 0.3035, 0.5], ["O", "8o", 0.1994, 0, 0.2777]], "relaxed_in": "r²SCAN", "starting_structure": "a calculated one from the Alexandria database"}, "values": {"band_gap_eV": 3.59, "gap_type": "indirect", "least_direct_gap_eV": 3.66, "band_gap_with_spin_orbit_eV": null}, "ground_state": {"method": "r²SCAN", "program": "our DFT code", "energy_above_hull_meV_per_atom": 83, "band_gap_eV": 2.11, "band_gap_with_spin_orbit_eV": 1.82, "magnetic_order": "antiferromagnetic"}, "repeats": [{"of": "relaxation and ground state", "report": ["Where the record gives no value, any figure that this repeat has for it isn't a value either.", "VASP relaxed CaNpZr₂O₈ again in r²SCAN, from our DFT code's structure but with its own starting spins, with VASP's own PAW files and energies of the elements. Our DFT code's values are in brackets.", "It has space group Cmmm, with a = 6.981 Å (6.983 Å), b = 7.066 Å (7.069 Å), c = 6.655 Å (6.657 Å), and no atom shifted by more than 0.002 Å within the cell.", "Formation energy: −3.440 eV per atom (−3.415).", "Volume: 13.68 Å³ per atom (13.69).", "Gap in HSE06: 3.54 eV (3.59).", "Gap in r²SCAN: 2.04 eV (2.11).", "Net moment: 1.00 μB per formula unit (0.00).", "Largest site moment: 1.01 μB (1.01).", "In r²SCAN the two codes' formation energies differed by 0.02 to 0.12 eV per atom in over a third of the compounds of Ce and U to Cm that were tested. The cause may lie in their PAW files, or in f electrons that settle in different orbitals, which neither code searches for.", "Magnetism: undecided, since the lowest states are too close to rank with confidence. One has opposed spins and no net moment, and the results here are for another, which is ferromagnetic, with a net moment of 1.00 μB per formula unit (μ₀M = 0.071 T). The moments within atomic spheres, whose radii are about 0.4 of each atom's shortest bond and so grow with it, are Np 1.01, O2 −0.04, O3 −0.04 μB.", "No state is clearly lower than this one, of those found from seven collinear starts. On the structure relaxed from parallel spins, rougher runs with fewer k-points give the states these energies in meV per Np, by the share of Np–Np pairs that are opposed: half at 4.97 Å and none at 6.66 Å, −16.1; none at 4.97 Å and all at 6.66 Å, −8.4; half at 4.97 Å and all at 6.66 Å, −7.6; all at 4.97 Å and all at 6.66 Å, −6.4; parallel, 0. With the full k-points, and relaxed only where that promised a gain, the best other state lies 1.1 meV per Np lower. That is within these runs' error, and here parallel spins are shown. The gap depends on the order: in r²SCAN and on the same k-points, the other state, with opposed spins and no net moment, has a gap that is 0.06 eV wider. The list leaves out further states, from −5.7 up.", "The rougher runs and the final ones disagree by far more than their k-points explain, so they probably reached different fillings of the orbitals. So the differences from parallel spins in the list aren't couplings of the spins and aren't counted as such, and the order is in doubt."], "run_times": {"this_calculation": ["The learned potential PET-OMat, finite-difference Hessian to precondition DFT's relaxation (12 atoms): 16 s on 4 vCPUs (AMD EPYC)."]}}], "notes_on_the_results": {"notes": ["HSE06 with spin–orbit coupling isn't set up here for magnets. The change that the coupling makes in r²SCAN would leave a gap of 3.30 eV, but what it does to this partly filled shell there needn't hold in HSE06."]}, "run_times": {"this_property": ["Our DFT code, HSE06 single point with band energies, 2 runs (24 atoms, 30 k-points, bands at 8 k-points, spin-polarised): 8.0 to 12 min each on 16 vCPUs (Intel Xeon).", "Our DFT code, PBEsol+U single point, 2 runs (24 atoms, 12 k-points, spin-polarised): 26 to 30 s each on 4 vCPUs (Intel Xeon).", "Our DFT code, PBEsol+U search for the lowest filling of the orbitals (24 atoms, 12 k-points, spin-polarised, light settings): 63 s on 4 vCPUs (Intel Xeon).", "Together these used 5.5 vCPU-hours."]}}